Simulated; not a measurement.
{"formula": "La2ScGa2", "space_group": "C2/m", "property": "magnetic moments under pressure", "method": {"name": "r²SCAN, from cells of slightly less and more volume with the shape and atoms relaxed, at 0 K", "program": "dft", "known_error": "In our tests of r²SCAN on three strongly magnetic metals, the net moment's fall with pressure was within 12% of the measured one in two of them, but three times too small in YFe₂, and in 29 crystals whose d ln m/d ln V was 1 or more, another meta-GGA found no magnetic order in half, and typically differed by a factor of two in the rest."}, "notes": ["The remaining notes are on the crystal's structure and ground state.", "r²SCAN can give a metal moments that are too large, or that the real one lacks, and can choose the wrong order."], "values": {"log_moment_slope_with_log_volume": 2.45, "hydrostatic_bulk_modulus_GPa": 47.7}, "structure": {"cell": {"a": 12.229, "b": 4.546, "c": 11.29, "beta": 119.15}, "sites": [["La", "4i", 0.0133, 0, 0.1832], ["La", "4i", 0.1852, 0, 0.5978], ["Sc", "4i", 0.2769, 0, 0.1259], ["Ga", "4i", 0.374, 0, 0.939], ["Ga", "4i", 0.496, 0, 0.6125]], "relaxed_in": "r²SCAN", "starting_structure": "a calculated one from the Alexandria database"}, "ground_state": {"method": "r²SCAN", "program": "dft", "energy_above_hull_meV_per_atom": 32, "magnetic_order": "ferromagnetic"}, "notes_on_the_results": {"notes": ["With 2% less and more volume (steps of 0.02 in ln V), and the shape and atoms relaxed, in the same magnetic order, the pressure changes by +0.98 and −0.93 GPa, which is a bulk modulus of 47.7 GPa. Each 1% of volume changes a by 0.64%, b by 0.05% and c by 0.29%, and the angles too.", "The integral of the spin density's size, which is 0.23 μB per atom, changes by −5.57% when squeezed and by +4.25% when stretched, so d ln m/d ln V is 2.45. The net moment changes by −0.025 and +0.022 μB per formula unit."]}, "run_times": {"this_property": ["r²SCAN relaxation in a fixed cell, 7 runs (10 atoms, 384 k-points, spin-polarised): from 55 s to 2.7 min (both of those: 4 steps) on 16 vCPUs, summing to 12 min."]}}